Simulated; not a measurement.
{"material": "amorphous Si₈₃La₁₇ oxynitride with 47% N", "nominal_atomic_percent": {"La": 6.67, "N": 28.57, "O": 32.22, "Si": 32.54}, "how_its_cells_were_made": "The learned potential PET-MAD-S 1.6 cooled 6 melts of about 100 atoms (starting temperature 3800 to 4200 K) at 84 to 91 K/ps, with its pressure corrected to DFT's, to 45% of their starting temperature, and then to 300 K in a few ps. VASP, in r²SCAN+rVV10 without spin, then relaxed each glass's atoms and volume at 0 K. Springs kept the hot anions from pairing. So fast a quench leaves more disorder than a real glass has, and the composition may really crystallise or unmix.", "cell": "Number 1 of 6. One cell's values scatter about the glass's.", "atoms_in_the_cell": {"La": 7, "N": 29, "O": 33, "Si": 33}, "structure": {"method": "A learned potential's quench, last relaxed in r²SCAN+rVV10 by our DFT code.", "cubic_cell_side_angstrom": 10.947, "positions_angstrom": {"La": [[9.07, 6.26, 3.18], [7.24, 2.53, 3.3], [10.62, 8.73, 0.28], [8.76, 1.8, 9.68], [8.23, 6.16, 9.79], [10.71, 10.18, 7.59], [1.07, 4.0, 4.82]], "N": [[1.56, 10.65, 1.97], [7.34, 0.18, 2.85], [6.3, 8.2, 10.28], [8.2, 8.81, 4.22], [2.09, 6.8, 8.47], [3.94, 3.39, 8.13], [10.13, 10.78, 4.83], [1.92, 9.56, 7.27], [6.68, 10.71, 5.7], [8.14, 10.48, 10.91], [4.66, 6.72, 4.12], [5.83, 6.34, 8.51], [6.52, 7.46, 6.06], [0.22, 1.95, 6.03], [8.81, 0.94, 7.38], [1.87, 4.43, 9.96], [3.86, 8.84, 9.18], [5.46, 4.85, 5.96], [2.59, 8.27, 3.4], [6.46, 2.68, 9.38], [4.83, 3.96, 3.24], [3.28, 3.12, 5.37], [1.98, 10.68, 4.76], [0.69, 6.16, 3.11], [5.19, 1.43, 4.2], [5.34, 9.13, 3.92], [4.57, 3.32, 0.43], [1.2, 2.07, 0.52], [1.41, 6.57, 5.67]], "O": [[10.49, 5.91, 7.59], [9.49, 9.76, 2.19], [0.35, 4.44, 1.32], [9.82, 4.72, 5.0], [0.92, 8.84, 9.44], [3.94, 6.44, 10.32], [0.23, 8.65, 3.74], [9.41, 3.59, 7.21], [8.86, 8.4, 9.37], [7.44, 3.24, 0.86], [0.72, 1.82, 3.4], [1.64, 4.43, 7.28], [9.26, 6.8, 0.78], [4.62, 0.72, 9.01], [7.06, 5.25, 3.69], [9.16, 6.86, 5.66], [3.88, 8.58, 6.03], [10.86, 0.39, 9.73], [8.59, 9.21, 6.8], [5.54, 2.12, 6.84], [7.01, 10.23, 8.47], [3.02, 2.41, 2.57], [1.67, 2.07, 8.82], [7.89, 5.48, 7.28], [4.94, 10.27, 0.31], [4.03, 0.17, 6.41], [8.48, 2.34, 5.05], [2.54, 10.94, 10.24], [4.55, 7.95, 1.5], [2.84, 5.03, 1.83], [10.16, 3.55, 10.13], [1.47, 6.68, 0.37], [6.98, 8.86, 1.71]], "Si": [[2.95, 9.97, 6.06], [0.61, 3.62, 10.9], [5.67, 8.86, 0.77], [3.89, 3.82, 1.82], [7.73, 10.64, 7.03], [1.16, 6.06, 7.23], [1.35, 1.06, 10.07], [4.03, 10.42, 9.89], [2.26, 8.54, 8.55], [4.26, 8.02, 3.08], [7.96, 10.2, 1.61], [6.1, 3.12, 10.93], [8.1, 8.04, 5.75], [9.37, 5.18, 6.54], [6.82, 10.03, 4.04], [1.34, 5.67, 1.69], [5.51, 5.25, 4.21], [9.47, 2.19, 6.33], [1.57, 1.37, 2.05], [5.11, 2.17, 8.53], [0.52, 0.83, 4.81], [5.15, 8.0, 5.23], [7.57, 9.36, 9.75], [1.34, 7.28, 4.18], [9.71, 9.6, 3.83], [2.38, 6.07, 10.02], [4.95, 7.42, 9.41], [2.28, 3.55, 8.53], [1.74, 9.75, 3.34], [6.34, 5.98, 6.99], [4.04, 2.58, 3.99], [5.33, 0.81, 5.73], [4.43, 3.57, 6.49]]}}, "density": {"method": "The volume that VASP's r²SCAN+rVV10 gave after the learned potential's quench.", "known_error": "It was 4% from the measured density (root mean square) in 45 oxide glasses and dense films.", "g_per_cm3": 3.59}, "thermal_conductivity": {"method": "Calculated by the harmonic theory of Allen and Feldman, in r²SCAN+rVV10 without spin, by our plane-wave PAW DFT code. That relaxed the cell's atoms again at its volume, to 0.003 eV/Å, and found its force constants by perturbation theory, at 500 eV and Γ. They were interpolated to 4×4×4 wavevectors, with the long-ranged forces of the Born charges. A mode's diffusivity sums its couplings to the others by the heat flux, and we gave that sum's delta function a Gaussian's standard deviation of 1.5 meV, which is four spacings of the lower half of the modes. The modes have Bose–Einstein statistics, and the structure is frozen at every temperature. Anharmonicity, the long free paths of sound waves, any electrons' heat and a film's interfaces are left out.", "known_error": "It usually reads low, and it failed its check on films. For about 55 bulk oxide glasses at room temperature, it gave a median 0.8 of the measured value, and 0.65 to 1.1 for eight in ten. About a quarter of those were measured as diffusivities, which we multiplied by our own heat capacities. For 19 oxide and nitride films the median was 0.8 too, but that range was 0.5 to 1.6, and it predicted the changes between one laboratory's films no better than assuming none. In–Zn and In–Ga–Zn oxides read 0.45 to 0.75, and no oxide of Hf or Zr could be checked. Other temperatures are nearly unchecked, and the cold values can be much lower still, as Si₃N₄'s was at 100 K.", "at_300_k_w_per_m_k": 0.887, "along_x_y_and_z_at_300_k_w_per_m_k": [0.807, 0.878, 0.977], "by_temperature_w_per_m_k": {"100 K": 0.376, "150 K": 0.565, "200 K": 0.705, "250 K": 0.809, "300 K": 0.887, "400 K": 0.994, "500 K": 1.06, "600 K": 1.1}}, "dielectric_response": {"method": "Perturbation theory in r²SCAN+rVV10 by our DFT code, on a shifted 2×2×2 mesh, with the ions' part from the harmonic modes at Γ. One soft mode can dominate that part in a cell.", "known_error": "These weren't themselves checked against measurements. In 356 oxide cells both constants were a median 2% above those of a method in VASP, whose static constant erred by about 25% against measured oxides. That one was 1.6 to 1.8 times too high for five of nine films with much La or Zr, and only 0.4 to 0.6 of the four highest measured constants, those of Nb₂O₅, SrTa₂O₆, LaLuO₃ and a bismuth borate.", "electronic_dielectric_constant": 3.48, "static_dielectric_constant": 10.5, "mean_born_charges_e": {"La": 4.01, "N": -2.33, "O": -2.05, "Si": 3.25}}, "run_times": ["r²SCAN+rVV10 relaxation, perturbation theory with a field and Allen–Feldman sums in our DFT code (102 atoms): 386 s on 16 vCPUs (AMD EPYC)."]}